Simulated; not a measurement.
{"formula": "LiTlPb2Br6", "space_group": "R3", "property": "Bader charges", "method": {"name": "r²SCAN+rVV10, with Bader's analysis of the density", "program": "our DFT code", "known_error": "In our tests on over 100 crystals, our DFT code's and VASP's mean charges of an element differed by 0.01 e in the median, and by about 0.3 e at most, in perchlorates, where our DFT code's match a calculation with all the electrons."}, "notes": ["A Bader charge is not an oxidation state: in a salt it's usually smaller, and in an alloy it also counts how the atoms share the space.", "Our own script averages the atoms' charges, and gives any maximum of the density on a bond between two like atoms of a non-metal or metalloid to those atoms.", "The values leave out spin–orbit coupling.", "The remaining notes are on the crystal's structure and ground state.", "Without spin–orbit coupling, the gap in r²SCAN+rVV10 of a halide of Tl or Pb is typically about 10% too narrow.", "With spin–orbit coupling a gap in r²SCAN+rVV10 is usually too narrow, so it needn't be nearer the real one than the gap without."], "values": {"mean_charges_e": {"Li": 0.92, "Tl": 0.68, "Pb": 1.21, "Br": -0.67}, "mean_basin_volumes_Å3": {"Li": 4.1, "Tl": 32.3, "Pb": 25.6, "Br": 40.4}}, "structure": {"cell": {"a": 7.527, "c": 20.525}, "sites": [["Li", "3a", 0, 0, 0], ["Tl", "3a", 0, 0, 0.4845], ["Pb", "3a", 0, 0, 0.1924], ["Pb", "3a", 0, 0, 0.678], ["Br", "9b", 0.0268, 0.3501, 0.5944], ["Br", "9b", 0.064, 0.7004, 0.7534]], "relaxed_in": "r²SCAN+rVV10", "starting_structure": "a calculated one from the Alexandria database"}, "ground_state": {"method": "r²SCAN+rVV10", "program": "our DFT code", "energy_above_hull_meV_per_atom": 73, "magnetic_order": "none"}, "run_times": {"this_property": ["Our DFT code, r²SCAN+rVV10 single point with Bader charges (10 atoms, 5×5×5 k-mesh): 60 s on 4 vCPUs (Intel Xeon)."]}}